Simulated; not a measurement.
{"formula": "MnGa2S4", "space_group": "I-4", "property": "magnetic ordering temperature, exchange couplings and magnons", "method": {"name": "r²SCAN fit to collinear orders' energies, with a classical Monte Carlo", "program": "The DFT code and UppASD 6.0.2", "known_error": "On insulators in our tests, it came within a quarter of the measured ordering temperature for 8 of 17, and was mostly too high."}, "notes": ["These values belong to the calculated collinear order, which may well not be the real one, and another order would have others.", "The couplings are from the energies of collinear orders, with the relaxed crystal held. 12 runs were made, in cells of up to 28 atoms. The k-meshes have 16 to 36 points.", "The model leaves out anisotropy, which can hold a collinear order against a small gain.", "The Curie–Weiss temperature is much rougher than an ordering temperature, and can have the wrong sign where couplings compete.", "A coupling's neighbours are the number of such pairs that an atom of its first site has, on average.", "With the same couplings, quantum spins S would have mean-field and Curie–Weiss temperatures (S + 1)/S times as large as these classical ones.", "For Cr, Mn, Fe and Ni, r²SCAN's couplings are about 1.2 to 2.2 times too strong (judging by Alaei et al., arXiv:2504.15764). Classical spins order too low, which partly hides that in the temperature.", "The remaining notes are on the crystal's structure and ground state.", "r²SCAN can choose the wrong magnetic order, or give one to a crystal that really has none."], "caution": "Some of these results are doubtful; see the notes after them.", "values": {"neel_temperature_K": null, "mean_field_temperature_K": null, "curie_weiss_temperature_K": -37, "model_keeps_the_order": false, "magnon_bandwidth_meV": null, "mean_spins_with_what_they_induce_μB": {"Mn": 5.0}, "chief_couplings": [{"pair": "Mn–Mn", "distance_Å": 5.46, "neighbours": 4, "spins": "half opposed", "J_meV": -0.5}, {"pair": "Mn–Mn", "distance_Å": 6.43, "neighbours": 8, "spins": "half opposed", "J_meV": -0.35}, {"pair": "Mn–Mn", "distance_Å": 7.72, "neighbours": 4, "spins": "opposed", "J_meV": -1.19}]}, "measured": ["Measured on MnGa2S4 (alpha, monoclinic, C2/c): Curie-Weiss temperature -50 K."], "structure": {"cell": {"a": 5.458, "c": 10.278}, "sites": [["Mn", "2a", 0, 0, 0], ["Ga", "2b", 0, 0, 0.5], ["Ga", "2c", 0, 0.5, 0.25], ["S", "8g", 0.2393, 0.24, 0.369]], "relaxed_in": "r²SCAN", "starting_structure": "a calculated one from the Materials Project"}, "ground_state": {"method": "r²SCAN", "program": "dft", "energy_above_hull_meV_per_atom": 0, "magnetic_order": "antiferromagnetic"}, "notes_on_the_results": {"notes": ["They are fitted to E = −Σ J e·e over pairs of unit vectors, so a positive J favours parallel spins. There are 3 couplings, out to 7.7 Å, which take in those of longer bonds. The fit misses the energies by 0.17 meV per spin, where those energies span 7.3 meV per spin. So large a misfit could hide weak couplings that matter, so the results are rough.", "All of one atom's couplings add up to: Mn +4.76 meV. In such a sum each counts as positive where it favours this order. In the model, parallel spins lie 7.2 meV per spin above this order, with the structure held.", "Cooled in UppASD, the model ends in a spiral or canted state, 0.07 meV per spin below this order. That gain is 3.0% of the cooled state's energy. In that state the Mn–Mn pairs at 6.43 Å that are parallel in this order have a mean cosine of 0.00, and the Mn–Mn pairs at 6.43 Å that are opposed in this order have a mean cosine of −0.16. The gain is under twice what the fit misses its own energies by, so it doesn't show which state is really lower.", "In a classical Monte Carlo (UppASD) the cooled state orders at 9.8 K, against 19 K in mean field. Since that state isn't the collinear order that was calculated, neither of its temperatures is given as a value.", "The remaining notes are on the crystal's structure and ground state.", "Without a U, the gap in r²SCAN of a compound with moments on an open d shell can be several times too narrow."]}, "run_times": {"this_property": ["r²SCAN single point, 6 runs (14 atoms, spin-polarised): from 12 s (36 k-points) to 53 s (32 k-points) on 4 vCPUs, summing to 2.9 min.", "r²SCAN single point, 6 runs (28 atoms, spin-polarised): from 18 s to 35 s (both of those: 16 k-points) on 16 vCPUs (AMD EPYC), summing to 2.4 min.", "UppASD, classical Heisenberg Monte Carlo temperature scan with the model's ground state (2 spins and 16 couplings per cell, supercells of some thousands of spins): 37 s on 16 vCPUs (Intel Xeon).", "Together these used 60 vCPU-minutes."]}}